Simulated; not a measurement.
{"formula": "Sr2CrVO6", "space_group": "Fm-3m", "property": "lattice thermal conductivity", "of": {"temperature_K": 600}, "method": {"name": "the phonons' Boltzmann equation with three-phonon, four-phonon and isotope scattering but none by spins, and wave-like tunnelling between branches, on forces from r²SCAN+U", "program": "The DFT code, phono3py 4.13 and FourPhonon 1.3, with our own scripts for the force constants", "known_error": "In our test of r²SCAN near 300 K on 7 crystals with such strongly damped phonons, it was typically a factor of 1.4 from the measured value, and mostly too low. None of those was a metal or a magnet, or held hydrogen."}, "notes": ["The crystal is taken as perfectly ordered, and any mixing of its elements on one kind of site, as in a solid solution, would usually lower the conductivity, and greatly if their masses differ widely.", "The conductivity is a mean over directions, for the perfect lattice as it is at 0 K, whether or not that survives to this temperature.", "The force constants were fitted to the forces in 26 randomly displaced supercells, with Born charges found by perturbation theory with PBEsol+U, on the crystal as relaxed in that, with a U of 2.8 eV on Cr and 2.4 eV on V.", "The strongest bonds set the cubic forces' share, which says little of a loosely held atom.", "The carriers' medians are weighted by the heat that each mode carries, and that of the free path needn't be the product of the other two. These medians follow whichever modes still carry the heat, so more scattering can raise them.", "Branches are counted from the lowest at each wavevector.", "The phonons' mesh has 729 wavevectors, and a listed mode's share of the heat is that of all its equivalent wavevectors together. The modes nearest Γ also stand for the longer waves that the mesh misses, so their shares, and those of the lowest frequencies, depend on the mesh. The four-phonon rates are sampled at random, so the lifetime and share of a mode that is scattered mostly that way can be far off.", "Tunnelling between branches is in the conductivity, and is left out of the shares of the heat and of the medians.", "The heat capacity and the diffusivity too are the vibrations' alone.", "Wavevectors q are in the reciprocal axes of the conventional cell.", "The remaining notes are on the crystal's structure and ground state.", "In our tests on oxides, the gap in r²SCAN with a U missed measured ones by 0.5 eV on average, and was about as often too wide as too narrow.", "r²SCAN+U can choose the wrong magnetic order, or give one to a crystal that really has none."], "caution": "Some of these results are doubtful; see the notes after them.", "values": {"conductivity_W_per_m_K": 4.5, "isotopically_pure_conductivity_W_per_m_K": 4.5, "conductivity_in_100_nm_grains_W_per_m_K": 3.8, "frequency_below_which_heat_is_carried_in_100_nm_grains_cm-1": {"50%": 149, "90%": 343}, "percent_of_heat_by_the_lowest_three_branches_in_100_nm_grains": 43, "lattice_thermal_diffusivity_mm2_per_s": 1.3, "isochoric_heat_capacity_MJ_per_m3_K": 3.42, "heat_carriers": {"median_free_path_nm": 3.6, "median_speed_km_per_s": 4.1, "median_lifetime_ps": 1.5, "percent_of_heat_capacity_that_carries_half_the_heat": 2.1}, "frequency_below_which_heat_is_carried_cm-1": {"50%": 111, "90%": 329}, "percent_of_heat_by_frequency_cm-1": {"0 to 50": 13, "50 to 100": 35, "100 to 150": 11, "150 to 200": 14, "200 to 250": 8, "250 to 300": 7, "300 to 350": 5, "350 to 400": 4, "over 400": 4}, "percent_of_heat_by_branch": {"1": 15, "2": 15, "3": 22, "4": 1, "5": 1, "6": 2, "7 to 30": 43}, "modes_that_carry_the_most_heat": [{"branch": 3, "at": "q = (1/9, 1/9, 1/9)", "equivalent_wavevectors": 8, "frequency_cm-1": 64, "speed_km_per_s": 7.4, "lifetime_ps": 11, "percent_of_heat": 12.0}, {"branch": 3, "at": "q = (2/9, 0, 0)", "equivalent_wavevectors": 6, "frequency_cm-1": 71, "speed_km_per_s": 6.8, "lifetime_ps": 7.9, "percent_of_heat": 5.0}, {"branch": 1, "at": "q = (1/9, 1/9, 1/9)", "equivalent_wavevectors": 8, "frequency_cm-1": 37, "speed_km_per_s": 4.1, "lifetime_ps": 12, "percent_of_heat": 4.0}, {"branch": 2, "at": "q = (1/9, 1/9, 1/9)", "equivalent_wavevectors": 8, "frequency_cm-1": 37, "speed_km_per_s": 4.1, "lifetime_ps": 12, "percent_of_heat": 4.0}, {"branch": 3, "at": "q = (2/9, 2/9, 0)", "equivalent_wavevectors": 12, "frequency_cm-1": 99, "speed_km_per_s": 6.1, "lifetime_ps": 3.0, "percent_of_heat": 2.5}, {"branch": 1, "at": "q = (2/9, 0, 0)", "equivalent_wavevectors": 6, "frequency_cm-1": 44, "speed_km_per_s": 4.3, "lifetime_ps": 9.7, "percent_of_heat": 2.4}, {"branch": 2, "at": "q = (2/9, 0, 0)", "equivalent_wavevectors": 6, "frequency_cm-1": 44, "speed_km_per_s": 4.3, "lifetime_ps": 9.7, "percent_of_heat": 2.4}, {"branch": 2, "at": "q = (1/3, 1/9, 1/9)", "equivalent_wavevectors": 24, "frequency_cm-1": 68, "speed_km_per_s": 3.5, "lifetime_ps": 4.6, "percent_of_heat": 2.4}], "heat_capacity_weighted_anharmonic_linewidth_percent_of_frequency": 5.3, "cubic_forces_at_classical_thermal_displacements_percent_of_harmonic": 21, "four_phonon_percent_of_heat_carrying_phonons_scattering": 21, "tunnelling_percent_of_conductivity": 17}, "structure": {"cell": {"a": 7.679}, "sites": [["Sr", "8c", 0.25, 0.25, 0.25], ["Cr", "4a", 0, 0, 0], ["V", "4b", 0.5, 0.5, 0.5], ["O", "24e", 0.2556, 0, 0]], "relaxed_in": "r²SCAN+U (U = 1 eV on Cr and 1 eV on V)", "starting_structure": "a calculated one from the Alexandria database"}, "ground_state": {"method": "r²SCAN+U", "program": "dft", "energy_above_hull_meV_per_atom": 50, "magnetic_order": "antiferromagnetic"}, "notes_on_the_results": {"notes": ["The forces are those of the antiferromagnetic state that was calculated, at 0 K. Its spins then have less symmetry than the crystal, so the fit averages the force constants over their domains, and misses the harmonic forces by 1.8%. Heat that the spins carry is left out, and so is their scattering of phonons. That scattering would lower the lattice's part, above all where the spins are disordered. In our test at 300 K, MnF₂, MnO and MnTe, and NiO and Fe₂O₃ with a U, came out at 0.7 to 1.4 times their measured conductivities, but Cr₂O₃ at 3.4 times.", "The conductivity would be 26% higher without four-phonon scattering, and unchanged in the relaxation-time approximation.", "Our own correction for the longest sound waves, which phono3py's mesh samples poorly, gives 11% of the conductivity.", "The grains' walls are taken to scatter every phonon. The conductivity in grains includes 0.76 W/(m K) of tunnelling, which was calculated again with the walls' scattering added to the modes' widths.", "Tunnelling isn't calculated again for the mean values without four-phonon scattering and with one isotope of each element, but is held at 0.76 W/(m K).", "By the fitted force constants, the lowest optical mode at Γ is 85 cm⁻¹, with 100% of its kinetic energy on O; and the lowest mode of the waves that double the cell, at X, is 108 cm⁻¹, moving the atoms mostly across the wavevector, with 86% of its kinetic energy on Sr and 14% on V. A mode can be low because its atoms are heavy, so these shares needn't show which atom is held most loosely.", "At 600 K its phonons are strongly damped. Heat then also shifts their frequencies, which is left out, and can change the value by a third or more.", "A separate calculation of its harmonic spectrum, by frozen waves, found no imaginary mode at its own wavevectors."]}, "run_times": {"this_property": ["Drawing of randomly displaced supercells: 1 s on 4 vCPUs (Intel Xeon).", "r²SCAN+U single point, 30 runs (spin-polarised): from 23 s (60 atoms, 12 k-points) to 1.8 min (100 atoms, 18 k-points) on 16 vCPUs (AMD EPYC), summing to 24 min.", "PBEsol+U single point, 3 runs (20 atoms, spin-polarised): from 8 s (36 k-points) to 26 s (256 k-points) on 4 vCPUs (AMD EPYC), summing to 54 s.", "PBEsol+U relaxation (20 atoms, 96 k-points, spin-polarised, 5 steps): 10 s on 16 vCPUs (AMD EPYC).", "PBEsol+U single point with band energies, 2 runs (20 atoms, 245 k-points, spin-polarised): 12 s (bands at 21 k-points) and 18 s (bands at 79 k-points) on 16 vCPUs (AMD EPYC).", "PBEsol+U single point with band energies (20 atoms, 245 k-points, bands at 6 k-points, spin-polarised): 20 s on 4 vCPUs (AMD EPYC).", "PBEsol+U DFPT permittivity and Born charges with their ground state (20 atoms, 96 k-points, further k-points of its own for the field's response, spin-polarised): 31 s on 16 vCPUs (AMD EPYC).", "phono3py and FourPhonon, phonon Boltzmann transport with three-phonon scattering and randomly sampled four-phonon processes, after a fit of force constants to given forces (10 atoms, 729 three-phonon q-points): 66 s on 16 vCPUs (AMD EPYC).", "Together these used 7.2 vCPU-hours."]}}